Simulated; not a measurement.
{"formula": "SmHIBr", "space_group": "R3m", "property": "effective masses", "method": {"name": "r²SCAN+rVV10 without spin–orbit coupling or phonons, as the bare bands' conductivity masses, averaged over each edge's carriers at 300 K", "program": "Our DFT code and BoltzTraP2 26.3.1", "known_error": "We have no test with 4f electrons in the core, and in our tests against HSE06 with spin–orbit coupling, r²SCAN's mean masses were 8% off for the electrons of 12 semiconductors and 13% off for the holes of nine, which were mostly too light."}, "notes": ["A carrier's mass is the harmonic mean over directions.", "The distance to the next band is the least at one k-point, among the states within 0.1 eV of the edge.", "Spin–orbit coupling on its heavy atoms can change the masses markedly.", "Real 4f levels, which are left out, can lie within the gap, and then take the place of a band edge.", "Coordinates of k are in the reciprocal axes of the conventional cell.", "The remaining notes are on the crystal's structure and ground state.", "Sm is calculated as trivalent, with its 4f electrons held in the core, so their moment and levels are left out. Its PAW file is pslibrary's, regenerated with an added f projector that was set by agreement with VASP.", "Sm's empty 4f level may really lie below the conduction band, and narrow the gap.", "The gap in r²SCAN+rVV10 is usually too narrow, unless a real 4f level lies inside it.", "With spin–orbit coupling a gap in r²SCAN+rVV10 is usually too narrow, so it needn't be nearer the real one than the gap without.", "The ground state's values with spin–orbit coupling are our DFT code's without it, plus the changes that VASP finds in r²SCAN, since our DFT code can't add it with our PAW files that hold 4f electrons in the core."], "caution": "The crystal's structure or ground state is in some doubt; see the notes after the results.", "values": {"electron_mass_mₑ": 1.1, "electron_masses_by_direction_mₑ": {"in the ab plane": 1.4, "along c": 0.72}, "electron_density_of_states_mass_mₑ": 4.2, "effective_density_of_conduction_states_at_300_K_per_cm3": 2.1e+20, "conduction_bottom_at": "near k = (0.12, 0.12, 0)", "distance_to_the_next_conduction_band_eV": 0.36, "hole_mass_mₑ": 1.1, "hole_masses_by_direction_mₑ": {"in the ab plane": 0.92, "along c": 1.5}, "hole_density_of_states_mass_mₑ": 2.4, "effective_density_of_valence_states_at_300_K_per_cm3": 9.2e+19, "valence_top_at": "near k = (0.02, 0.05, 1.48)", "distance_to_the_next_valence_band_eV": 0.11}, "structure": {"cell": {"a": 3.984, "c": 22.15}, "sites": [["Sm", "3a", 0, 0, 0], ["H", "3a", 0, 0, 0.3347], ["I", "3a", 0, 0, 0.7645], ["Br", "3a", 0, 0, 0.581]], "relaxed_in": "r²SCAN+rVV10", "starting_structure": "a calculated one from the Alexandria database"}, "ground_state": {"method": "r²SCAN+rVV10", "program": "our DFT code", "energy_above_hull_meV_per_atom": 5, "magnetic_order_without_4f_moments": "none"}, "notes_on_the_results": {"notes": ["The remaining notes are on the crystal's structure and ground state.", "The ground state's band edges weren't searched for again with spin–orbit coupling, so its gap with that may be too wide."]}, "run_times": {"this_property": ["Our DFT code, r²SCAN+rVV10 single point with band energies, 7 runs (4 atoms, 100 k-points): from 6 s (bands at 2 k-points) to 19 s (bands at 320 k-points) on 4 vCPUs (Intel Xeon), summing to 94 s.", "BoltzTraP2, band interpolation and Boltzmann transport (4 atoms, 6 bands, 537 irreducible k-points): 26 s on 4 vCPUs (AMD EPYC).", "Together these used 8.0 vCPU-minutes."]}}